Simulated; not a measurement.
{"formula": "PbBiVO5", "space_group": "C2/m", "property": "surface energy and band edges", "of": {"face": "(0 0 1)", "termination": "O, with V at 1.68 Å beneath it as cut"}, "method": {"name": "r²SCAN on a slab, with HSE06 for the band edges that are marked so", "program": "dft", "known_error": "In our tests on ten faces, ionisation energies were on average 0.4 eV off in HSE06 and 0.8 in r²SCAN, and up to 1.1 and 1.7 too low (MgO), and seven faces' affinities 0.3 and 0.4 eV off on average, and up to 0.9 and 1.2; the surface energy is untested."}, "notes": ["The cut isn't flat, but goes round some atoms.", "The cut breaks 5.4 Pb–O (2.45 Å) bonds per nm², besides 10.8 Bi–O (3.01 Å) contacts, for the two new faces together.", "The slab is bare and stoichiometric. A learned potential (PET-OMat) chose its cut and starting positions, from which r²SCAN relaxed it, with its middle held. A reconstruction may have been missed.", "The remaining notes are on the crystal's structure and ground state.", "A real form can lie above another if it is made at high pressure or temperature. DFT can also misrank two forms, as r²SCAN puts rutile above anatase, and hcp Co above bcc.", "With spin–orbit coupling a gap in r²SCAN is usually too narrow, so it needn't be nearer the real one than the gap without."], "caution": "Some of these results are doubtful; see the notes after them.", "values": {"surface_energy_J_per_m2": null, "ionisation_energy_eV": 7.62, "electron_affinity_eV": 4.8, "ionisation_energy_hse06_eV": 8.11, "electron_affinity_hse06_eV": 4.41, "gap_at_face_eV": 2.82, "tensile_surface_stress_averaged_over_directions_N_per_m": -0.1, "outer_atoms_move_out_from_slab_middle_A": {"O": -0.29}}, "structure": {"cell": {"a": 13.316, "b": 5.561, "c": 7.119, "beta": 112.45}, "sites": [["Pb", "4i", 0.1586, 0, 0.1203], ["Bi", "4i", 0.4877, 0, 0.7473], ["V", "4i", 0.1638, 0, 0.6534], ["O", "4g", 0, 0.2645, 0], ["O", "4i", 0.092, 0, 0.3977], ["O", "4i", 0.3003, 0, 0.7069], ["O", "8j", 0.1367, 0.2484, 0.7708]], "relaxed_in": "r²SCAN", "starting_structure": "a calculated one from the Materials Project", "slab": {"atoms": 48, "thickness_A": 19.7, "surface_cell": {"a": 5.56, "b": 7.22, "gamma": 112.7}}}, "ground_state": {"method": "r²SCAN", "program": "dft", "energy_above_hull_meV_per_atom": 9, "magnetic_order": "none"}, "notes_on_the_results": {"notes": ["Relaxed in a learned potential, the crystal would itself distort in this face's cell. That may have lowered the surface energy by up to 0.05 J/m², so it isn't given as a value. The slab's free planes may have distorted too, so its other values are less sure.", "The values leave out spin–orbit coupling, which takes the crystal's gap from 2.82 to 2.66 eV, and can move both band edges.", "The remaining notes are on the crystal's structure and ground state.", "The crystal lies 9 meV per atom above another structure of this formula, one from the Materials Project in space group P-1.", "Without spin–orbit coupling, a wide gap in r²SCAN of an oxide of Bi is typically within about 10% of the measured edge of absorption."]}, "run_times": {"this_property": ["The learned potential PET-OMat, first guess at the structure, which DFT may not use (16 atoms): 14 s on 4 vCPUs (AMD EPYC).", "The learned potential PET-OMat, screening and relaxations of candidate slabs, 3 runs (at most 128 atoms): from 97 s (1 face) to 10 min (13 faces) on 16 vCPUs (Intel Xeon), summing to 15 min.", "r²SCAN relaxation in a fixed cell, 8 runs (cell with vacuum): from 18 s (48 atoms, 9 k-points, 7 steps) to 2.3 min (64 atoms, 9 k-points, 9 steps) on 16 vCPUs, summing to 9.0 min.", "r²SCAN single point, 11 runs (cell with vacuum): from 10 s (48 atoms, 16 k-points) to 58 s (80 atoms, 9 k-points) on 16 vCPUs, summing to 4.5 min.", "r²SCAN single point, 4 runs: from 14 s (16 atoms, 54 k-points) to 43 s (32 atoms, 9 k-points, cell with vacuum) on 4 vCPUs (Intel Xeon), summing to 90 s.", "r²SCAN single point with band energies, 4 runs (cell with vacuum): from 71 s (64 atoms, 9 k-points, bands at 20 k-points) to 98 s (80 atoms, 9 k-points, bands at 20 k-points) on 16 vCPUs (Intel Xeon), summing to 5.7 min.", "r²SCAN single point with band energies, 2 runs (16 atoms, bands at 1 k-point): 11 s (36 k-points) and 13 s (48 k-points) on 4 vCPUs (Intel Xeon).", "HSE06 single point with band energies (16 atoms, 48 k-points, bands at 1 k-point): 42 s on 16 vCPUs (Intel Xeon).", "HSE06 single point, 4 runs (cell with vacuum): from 35 s to 87 s (both of those: 48 atoms, 4 k-points) on 16 vCPUs, summing to 3.6 min.", "Together these used 10 vCPU-hours.", "These runs were for 4 cuts of its faces together."]}}